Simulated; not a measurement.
{"subject": "Diffusion of one Ni adatom on Si(100)-(2×1), with one Cl on each dimer atom", "series": ["Adatoms on Si(100)-(2×1), with one Cl on each dimer atom, in which the adatom changes"], "substrate": "The cell has Cl₈H₁₆Si₅₆ and one adatom, in 10.87 × 10.87 Å at 90°, and is 26.4 Å high. The slab was cut from the bulk crystal, with 7 atomic layers and an H-capped back. The lowest 2 layers and their H are held. Its lattice constants are r²SCAN+rVV10's. The clean slab was relaxed in each semilocal method, also from one random shake, which found nothing lower by over 0.02 eV.", "method": {"r²SCAN+rVV10": "Plane-wave PAW in the DFT code, with a cutoff of 510 eV (the middle of a smooth one), 2 × 2 k-points shifted off Γ, Gaussian smearing of 0.01 eV extrapolated to zero, and a dipole correction. Spin is collinear, with a free moment. Each site and saddle is converged to 0.03 eV/Å on DFT's own forces, and each saddle's DFT curvature along its path is negative or nearly zero, unless a doubt says otherwise. Forces had an SCF tolerance of 1e-6 eV an atom, which is looser than the default. Each energy had the default, and the program's search for lower electronic states.", "rev-vdW-DF2": "Converged in the same way in the same cell, with a cutoff of 510 eV. r²SCAN+rVV10's points didn't give its barriers, so it had a search of its own, from those paths.", "PBEsol": "Converged in the same way in the same cell, with a cutoff of 510 eV. Its points began at r²SCAN+rVV10's, and it had no search of its own for other sites or paths.", "HSE06+D3(BJ)": "Single points on r²SCAN+rVV10's structures, at 510 eV, with the search for lower electronic states. D3 has its published weights, under which its coefficients can jump along a path, so the barriers are HSE06's without it. Only each route's highest saddle was repeated.", "search": "The learned potential PET-OMat-S v1.0.0, corrected to this case's 76 r²SCAN+rVV10 points, proposed the structures. From 14 unlike places it found 9 sites and traced 8 paths between sites. Exchange with the surface's atoms isn't covered. Every energy here is DFT's, but which sites a saddle joins, and the stability of each point in other directions, rest on that corrected potential. Two uncorrected potentials also relaxed starts on and between the surface's caps. DFT tried 4 proposals of theirs, which gave no site under the lowest until then. Its last rounds also let routes stop at minima beneath the surface that lie above the lowest site, and those then count among its sites.", "left_out": "The energies have no zero-point or thermal part, and no spin–orbit coupling. The cell is neutral, and the surface has no defects but those named."}, "known_errors": ["Against 87 measured barriers on flat faces, mostly of metals, r²SCAN+rVV10's median error is 26% (0.08 eV), more often too high than too low, which misses our mark of 20%. Between cases that share an adatom or a substrate and differ by over 0.1 eV, it has the right order in 169 of 186 pairs, with a mean error of 47% of the mean difference. The measurements have errors too, and those of different laboratories sometimes differ severalfold. Only 9 of them aren't on metals (Ge(001), Si(001), TiO2(110), graphene), and there the median error is 31% (0.09 eV), or 26% in PBEsol.", "Against 26 measured adsorption energies of metal atoms, nearly all on metals, r²SCAN+rVV10's median error is 26% (0.53 eV; always guessing the measured median gives 15%), and it binds too strongly in 21. That misses our mark of 10%.", "A harder search from other starts, begun on another potential, was made for 19 random cases of this sort (4 slower ones, on the less symmetric faces above all, had not ended, and may do worse). It changed 1 of 18 barriers by over 0.03 eV (+0.12 eV), and 3 more had a value in only one of the searches. Rearranged structures are only met by chance, and it met one over 0.1 eV below the usual search's lowest in 4 of those cases. In one its lowest site was 0.1 eV (3%) lower.", "Thicker or wider slabs of this sort weren't tried with an adatom."], "meanings": "An adsorption energy is from the clean slab and the free atom, and is negative where the atom binds. A barrier for hopping is the highest saddle on the lowest route that was found from the adatom's lowest site to a copy of it, less that site's energy. A structure counts as rearranged, and not as a site, if an atom of the slab has left its place, or if the adatom lies over 2 Å below where it would touch the slab from above (by covalent radii). The capping Cl isn't counted in that height, so a site may lie between the caps or under them. At a site no such Cl has come off the slab.", "doubts": ["Some of these results are doubtful; see the notes after them."], "energies_eV": {"barrier for hopping, in the easiest direction": {"r²SCAN+rVV10": 0.772, "rev-vdW-DF2": 0.622, "PBEsol": 0.797, "HSE06": 0.701}, "adsorption energy": {"r²SCAN+rVV10": -4.19, "rev-vdW-DF2": -4.147, "PBEsol": -5.07, "HSE06+D3(BJ)": -3.127}, "adsorption energy in the rearranged structure": {"r²SCAN+rVV10": -4.201}}, "agreement_between_methods": ["The barrier for hopping spans 0.175 eV among these 4 methods, or 24% of their mean size.", "The adsorption energy spans 1.943 eV among these 4 methods, or 47% of their mean size.", "They agree on the sign of each energy that more than one of them gives."], "routes_in_r²SCAN+rVV10": {"barrier for hopping, in the easiest direction": "Routes of this height span the whole plane. On the corrected potential one of them has 2 moves, of 2.1 and 2.4 Å, and advances by (-2.7, -2.7) Å. It stops at a minimum beneath the surface. "}, "sites_and_saddles_in_r²SCAN+rVV10": {"lowest site": {"nearest_neighbours_A": "2 Si at 2.20, 1 Si at 2.28, 4 Si at 2.32", "height_over_the_clean_slab's_outermost_atom_A": -2.33, "most_displaced_atom_of_the_slab": "Si, by 0.20 Å", "adatom's_Bader_charge_e": -0.58, "adatom's_Hirshfeld_moment_muB": 0.0, "highest_filled_and_lowest_empty_level_at_the_sampled_k_points_from_the_vacuum_eV": {"r²SCAN+rVV10": [-5.9, -4.68], "HSE06+D3(BJ)": [-6.23, -4.56]}, "atoms_around_the_adatom_A": "Ni 0.00 0.00 0.00; Si 1.43 -1.43 -0.85; Si -1.43 1.44 -0.85; Si 0.00 0.00 -2.28; Si -2.24 -0.42 0.45; Si 2.24 0.42 0.45; Si -0.42 -2.24 0.45; Si 0.42 2.24 0.45; Cl 2.84 -0.02 2.37; Cl -0.02 2.84 2.37; Cl -2.84 0.01 2.37; Cl 0.02 -2.84 2.37; Si 1.35 1.35 -3.60; Si -1.35 -1.35 -3.61"}, "saddle of the hop": {"energy_over_the_lowest_site_eV": 0.772, "place": "beneath the surface", "nearest_neighbours_A": "2 Si at 2.13, 1 Si at 2.18, 2 Si at 2.28", "height_over_the_clean_slab's_outermost_atom_A": -2.72, "most_displaced_atom_of_the_slab": "Si, by 0.49 Å", "adatom's_Bader_charge_e": -0.84, "adatom's_Hirshfeld_moment_muB": 0.0, "highest_filled_and_lowest_empty_level_at_the_sampled_k_points_from_the_vacuum_eV": {"r²SCAN+rVV10": [-6.05, -4.7], "HSE06+D3(BJ)": [-6.39, -4.59]}, "adatom's_rough_share_of_the_motion_along_the_path": 0.86, "atoms_around_the_adatom_A": "Ni 0.00 0.00 0.00; Si 0.52 -1.84 0.96; Si -1.84 0.52 0.96; Si 0.74 0.74 -1.91; Si 2.16 -0.65 -0.31; Si -0.65 2.16 -0.31; Si -1.94 -1.94 -1.81; Si 2.97 1.24 0.82; Si 1.24 2.97 0.82; Si -0.62 -0.62 -3.22; Si -0.67 -3.35 -0.38; Si -3.35 -0.66 -0.38; Cl -2.26 0.79 2.93; Cl 0.80 -2.26 2.93"}, "other site 1, beneath the surface": {"energy_over_the_lowest_site_eV": 0.074, "place": "beneath the surface", "nearest_neighbours_A": "1 Si at 2.27, 1 Si at 2.30, 1 Si at 2.31, 1 Si at 2.34, 1 Si at 2.36, 1 Si at 2.37", "height_over_the_clean_slab's_outermost_atom_A": -4.99, "most_displaced_atom_of_the_slab": "Cl, by 0.14 Å", "adatom's_Bader_charge_e": -0.28, "adatom's_Hirshfeld_moment_muB": 0.0, "highest_filled_and_lowest_empty_level_at_the_sampled_k_points_from_the_vacuum_eV": {"r²SCAN+rVV10": [-5.98, -4.8]}, "atoms_around_the_adatom_A": "Ni 0.00 0.00 0.00; Si -0.88 1.93 -0.80; Si -0.82 -0.91 1.94; Si 1.90 -0.89 -0.97; Si 0.50 -2.25 0.37; Si 0.47 0.50 -2.26; Si -2.24 0.49 0.61; Si 1.91 1.76 1.85; Si 1.01 -0.01 3.13; Si 3.23 0.48 0.37; Si 0.50 3.23 0.61; Si -3.59 -0.87 -0.80; Si -0.87 -0.88 -3.60; Si -0.87 -3.59 -0.95; Si -2.25 -2.21 -2.23"}, "other site 2, beneath the surface": {"energy_over_the_lowest_site_eV": 0.463, "place": "beneath the surface", "nearest_neighbours_A": "2 Si at 2.19, 1 Si at 2.22, 1 Si at 2.39, 1 Si at 2.47, 2 Si at 2.56", "height_over_the_clean_slab's_outermost_atom_A": -3.43, "most_displaced_atom_of_the_slab": "Si, by 0.34 Å", "adatom's_Hirshfeld_moment_muB": 0.0, "highest_filled_and_lowest_empty_level_at_the_sampled_k_points_from_the_vacuum_eV": {"r²SCAN+rVV10": [-5.74, -4.64]}, "atoms_around_the_adatom_A": "Ni 0.00 0.00 0.00; Si -1.27 0.91 1.53; Si 0.91 -1.27 1.53; Si 1.32 1.32 -1.20; Si -1.50 -1.50 -1.10; Si -0.11 -0.11 -2.47; Si -0.12 2.54 0.31; Si 2.54 -0.12 0.31; Si -0.21 -2.91 0.34; Si -2.91 -0.21 0.34; Cl -1.38 1.10 3.56; Cl 1.10 -1.38 3.56; Si 1.70 3.40 1.52; Si 3.41 1.70 1.52"}, "rearranged structure": {"energy_over_the_lowest_site_eV": -0.011, "place": "beneath the surface", "nearest_neighbours_A": "2 Si at 2.31, 2 Si at 2.33, 1 Si at 2.36, 1 Si at 2.40", "height_over_the_clean_slab's_outermost_atom_A": -3.58, "most_displaced_atom_of_the_slab": "Cl, by 0.09 Å", "adatom's_Bader_charge_e": -0.23, "adatom's_Hirshfeld_moment_muB": 0.0, "highest_filled_and_lowest_empty_level_at_the_sampled_k_points_from_the_vacuum_eV": {"r²SCAN+rVV10": [-5.83, -4.74]}, "atoms_around_the_adatom_A": "Ni 0.00 0.00 0.00; Si -0.61 -2.18 0.41; Si 2.18 0.61 0.41; Si 0.71 2.07 -0.82; Si -2.07 -0.71 -0.82; Si 1.20 -1.20 1.63; Si -0.64 0.64 -2.23; Si -0.72 3.46 0.44; Si -3.46 0.72 0.44; Si 0.71 -3.45 -1.06; Si 3.45 -0.71 -1.06; Cl 0.72 -0.72 3.57; Si 2.07 -2.07 -2.37; Si 0.69 -0.69 -3.66; Si -2.51 2.51 1.64"}}, "in_the_other_searches": {"rev-vdW-DF2": {"lowest site": {"nearest_neighbours_A": "2 Si at 2.22, 1 Si at 2.30, 4 Si at 2.33", "size_of_the_adatom's_moment_muB": 0.0}, "saddle of the easiest hop": {"nearest_neighbours_A": "2 Si at 2.15, 1 Si at 2.19, 2 Si at 2.30", "size_of_the_adatom's_moment_muB": 0.0}}}, "clean_surface": {"band_edges_on_a_Γ_centred_2x2_mesh_from_the_vacuum_eV": {"r²SCAN+rVV10": [-6.15, -4.9], "HSE06+D3(BJ)": [-6.49, -4.8]}, "the_same_at_the_k_points_of_the_adatom's_runs,_which_can_miss_the_edges": {"r²SCAN+rVV10": [-6.22, -4.71], "HSE06+D3(BJ)": [-6.55, -4.6]}}, "free_atom": {"moment_muB": {"r²SCAN+rVV10": 2.0, "rev-vdW-DF2": 2.0, "PBEsol": 2.0, "HSE06+D3(BJ)": 2.0}}, "notes_on_the_results": {"doubts": ["On the corrected potential, an endless route that avoids the lowest site has its top above that site by only 0.57 eV in r²SCAN+rVV10. So diffusion over long distances may need less than the barrier here, which includes leaving that site.", "The search met a structure in which the atom has gone beneath the surface, or displaced or reacted with its atoms, and which is 0.09 eV lower in rev-vdW-DF2. So any barriers are those of a metastable adatom, and the barrier to that structure, which wasn't calculated, may be lower.", "In rev-vdW-DF2 a path between sites that is lower than the hop leads down into a rearranged structure, on the corrected potential. It wasn't counted as a hop, so the atom may well sink or react before it hops, and no rates are given.", "At the lowest site the atom lies within the top layers, with six or more of their atoms around it, so it is no ordinary adatom.", "The saddle of the hop lies beneath the surface.", "For the free atom, the program warned in rev-vdW-DF2 that it couldn't confirm the electronic state as the lowest."]}, "run_times": ["r²SCAN+rVV10 relaxation of a clean slab (80 atoms): 61 s on 16 vCPUs (AMD EPYC).", "search for sites and paths on the learned potential PET-OMat-S v1.0.0 (81 atoms): 467 s on 8 vCPUs (Intel Xeon).", "r²SCAN+rVV10 single points that steer the search in the DFT code, 26 runs (81 atoms): 66 to 423 s each on 16 vCPUs (AMD EPYC, AMD EPYC 9755, Intel Xeon, Intel Xeon 6975P-C).", "search for sites and paths on the learned potential PET-OMat-S v1.0.0, corrected to the DFT points so far, 3 runs (81 atoms): 350 to 1,054 s each on 16 vCPUs (AMD EPYC, Intel Xeon).", "search for sites and paths on the learned potential PET-OMat-S v1.0.0, corrected to the DFT points so far, 10 runs (81 atoms): 231 to 870 s each on 8 vCPUs (AMD EPYC, Intel Xeon).", "r²SCAN+rVV10 points that settle a minimum, and its search for lower states, in the DFT code, 4 runs (81 atoms): 173 to 235 s each on 16 vCPUs (AMD EPYC, Intel Xeon).", "r²SCAN+rVV10 points that settle a saddle, and its search for lower states, in the DFT code, 6 runs (81 atoms): 235 to 597 s each on 16 vCPUs (AMD EPYC, Intel Xeon, Intel Xeon 6975P-C).", "search for sites between the caps, on the learned potential PET-OMat-S v1.0.0 (81 atoms): 49 s on 16 vCPUs (Intel Xeon).", "search for sites between the caps, on the learned potential PET-MAD-S v1.6.0 (81 atoms): 44 s on 16 vCPUs (Intel Xeon).", "r²SCAN+rVV10 single point of a clean slab, with the search for lower states, in the DFT code (80 atoms): 48 s on 16 vCPUs (AMD EPYC).", "r²SCAN+rVV10 states of a free atom in the DFT code (1 atoms): 150 s on 8 vCPUs (AMD EPYC).", "r²SCAN+rVV10 single point of a clean slab, for its band edges, in the DFT code (80 atoms): 9 s on one H200.", "r²SCAN+rVV10 single points for the adatom's vibrations in the DFT code, 2 runs (81 atoms): 69 to 162 s each on 16 vCPUs (AMD EPYC, Intel Xeon).", "rev-vdW-DF2 relaxation of a clean slab, 2 runs (80 atoms): 29 to 65 s each on 16 vCPUs (AMD EPYC).", "rev-vdW-DF2 single point of a clean slab, with the search for lower states, in the DFT code (80 atoms): 61 s on 16 vCPUs (AMD EPYC).", "rev-vdW-DF2 states of a free atom in the DFT code (1 atoms): 324 s on 8 vCPUs (AMD EPYC).", "rev-vdW-DF2 points that settle a minimum, and its search for lower states, in the DFT code, 4 runs (81 atoms): 238 to 444 s each on 16 vCPUs (Intel Xeon).", "rev-vdW-DF2 points that settle a saddle, and its search for lower states, in the DFT code, 2 runs (81 atoms): 159 to 256 s each on 16 vCPUs (AMD EPYC, Intel Xeon).", "rev-vdW-DF2 single points that steer the search in the DFT code, 15 runs (81 atoms): 67 to 158 s each on 16 vCPUs (AMD EPYC, Intel Xeon).", "PBEsol relaxation of a clean slab, 2 runs (80 atoms): 17 to 48 s each on 16 vCPUs (AMD EPYC).", "PBEsol single point of a clean slab, with the search for lower states, in the DFT code (80 atoms): 51 s on 16 vCPUs (AMD EPYC).", "PBEsol states of a free atom in the DFT code (1 atoms): 27 s on 8 vCPUs (AMD EPYC).", "PBEsol points that settle a minimum, and its search for lower states, in the DFT code, 2 runs (81 atoms): 132 to 197 s each on 16 vCPUs (Intel Xeon).", "PBEsol points that settle a saddle, and its search for lower states, in the DFT code (81 atoms): 231 s on 16 vCPUs (Intel Xeon).", "HSE06+D3(BJ) single point of a clean slab, with the search for lower states, in the DFT code (80 atoms): 27 s on one H200.", "HSE06+D3(BJ) states of a free atom in the DFT code (1 atoms): 253 s on 8 vCPUs (AMD EPYC).", "HSE06+D3(BJ) single point of a clean slab, for its band edges, in the DFT code (80 atoms): 8 s on one H200.", "HSE06+D3(BJ) single points, with the search for lower states, in the DFT code (81 atoms): 46 s on one H100."]}